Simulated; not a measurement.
{"formula": "NiO2", "space_group": "P-3m1", "property": "band gap", "method": {"name": "HSE06, without phonons or spin–orbit coupling, but for the values that name the coupling", "program": "dft", "known_error": "In our tests on eight compounds of Cr, Fe, Co or Ni without moments, HSE06's gap was always wider than the measured one, by 0.5 to 2.3 eV, about as much as it lay above plain r²SCAN's."}, "notes": ["If this gap lies between the filled and the empty d levels of Ni, HSE06 may overstate it, since in pyrite it sets such levels over 1 eV farther apart than GW does (Zhang and Jiang, 2021, Front. Chem. 9, 747972).", "HSE06's band edges were sought on its k-mesh, at points where the ground state's bands lie at or near their edges, and where its own levels pointed to a narrower gap. So a place that symmetry doesn't fix is usually taken from those bands, and is only rough.", "Coordinates of k are in the reciprocal axes of the conventional cell."], "values": {"band_gap_eV": 2.49, "gap_type": "indirect", "valence_top_at": "near k = (0.1, 0.1, 0)", "conduction_bottom_at": "near k = (0, 0.29, 0.32)", "least_direct_gap_eV": 2.73, "least_direct_gap_at": "near k = (0, 0.26, 0.25)", "band_gap_with_spin_orbit_eV": 2.49}, "structure": {"cell": {"a": 2.77, "c": 4.35}, "sites": [["Ni", "1a", 0, 0, 0], ["O", "2d", "1/3", "2/3", 0.2171]], "relaxed_in": "r²SCAN+U+rVV10 (U = 2.4 eV on Ni)", "starting_structure": "a guess, made by putting other elements into another crystal's structure, and relaxing or resizing it with learned potentials"}, "ground_state": {"method": "r²SCAN+U+rVV10", "program": "dft", "energy_above_hull_meV_per_atom": 156, "band_gap_eV": 1.49, "magnetic_order": "none"}, "notes_on_the_results": {"notes": ["Spin–orbit coupling doesn't change the gap in r²SCAN on this structure, and so is taken not to change HSE06's.", "The remaining notes are on the crystal's structure and ground state.", "The crystal's relaxation began in space group C2/m with 3 atoms in the primitive cell, and ended within 0.03 Å of the higher symmetry of space group P-3m1."]}, "run_times": {"this_property": ["HSE06 single point with band energies (3 atoms, 600 k-points, bands at 8 k-points): 9 s on 16 vCPUs (AMD EPYC).", "r²SCAN single point, 2 runs (3 atoms): 4 s (320 k-points) and 7 s (1,280 k-points) on 4 vCPUs (AMD EPYC).", "r²SCAN single point with band energies, 3 runs (3 atoms, 320 k-points): from 3 s (bands at 68 k-points) to 7 s (bands at 518 k-points) on 4 vCPUs (AMD EPYC), summing to 14 s.", "r²SCAN+SOC single point with band energies (3 atoms, 320 k-points, with a search for the band edges over many further k-points): 8 s on 4 vCPUs (AMD EPYC).", "Together these used 4.6 vCPU-minutes.", "Of these, the runs added for a hybrid functional (methods run: HSE06) used 2.4 vCPU-minutes.", "Of these, the runs added for a study of the band edges with spin–orbit coupling (methods run: r²SCAN, r²SCAN+SOC) used 2.2 vCPU-minutes.", "A calculation may also rest on runs that weren't added for it."]}}